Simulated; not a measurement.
{"step": "CH3C(O)CC(CH3)O* → CH3C(C)O* + CH3CO*", "face": "Ir(111)", "about": "Part of a network of reactions for the thermal atomic layer deposition of Ir on itself. The slab was cut from the crystal at rev-vdW-DF2's lattice (a = 3.859 Å), and is 11.1 Å thick, with its lowest 67% of atoms held. In rev-vdW-DF2's tests of this slab with Cl, CO and an adatom, a finer k-mesh than the energies' moved an energy of adsorption by up to 0.02 eV (1.0%), a wider cell (where the site was the same) by 0.05 eV (2.3%), and more held layers by 0.06 eV (2.9%), where the percentages are of those energies' mean size.", "method": "Plane-wave PAW DFT in our DFT code. rev-vdW-DF2 made the structures and vibrations, from starts that learned potentials proposed, and r²SCAN+rVV10, optB88-vdW and RPBE are single points on those structures. optB88-vdW is close kin to rev-vdW-DF2, so their agreement shows little, and RPBE has no dispersion, so it binds large fragments too weakly. A star marks what is adsorbed. Each fragment is alone in its cell on a clean face, where a film that grows is crowded and rough. Energies are electronic, with no zero-point energy unless they say so. The slab is Ir96, with its lowest 64 atoms held, in a cell of 1.03 nm² by 30 Å, with a dipole correction. Its k-mesh is 2×2 shifted for structures and 3×3 shifted for energies, which are extrapolated from a Gaussian smearing of 0.2 eV. Each energy had a search for lower electronic states. rev-vdW-DF2's also tested for a magnet, and the other methods have spin only where it found one. Wavenumbers are with the slab held still, so by the reduced mass the stretch of a bond to one of its atoms is too low, by up to about half where that atom is much the lighter. Reactants and products are each at their lowest found, and apart, from runs that aren't among those timed here. Atoms count as bonded within 1.22 times the sum of their covalent radii plus 0.1 Å, and hollows of different stacking aren't told apart.", "search": "The learned potential PET-MAD began 18 scans and 40 guesses with the bonds half made, and refined the lowest, which it also tried at 24 other places. Another learned potential climbed from 32 copies of the lowest tops. DFT tried 4 of the lowest paths, and a lower one may exist. Moves between sites and conformers are taken to be faster than the step. One calculator jumped between all these structures, which is the likely cause of any warning on its trajectory's energy.", "known_errors": ["Against 15 barriers of small molecules on Ru, Rh, Ir and NiAl, derived from measurements (three are those of functionals that match molecular beams, one of them RPBE), the mean absolute error was 0.41 eV (46% of the mean size) in rev-vdW-DF2, 0.50 (55%) in r²SCAN+rVV10, 0.35 (39%) in optB88-vdW and 0.16 (18%) in RPBE. On average rev-vdW-DF2 put the 7 from the gas 0.56 eV (77%) too low, the 5 splittings on the surface 0.29 eV (31%) too low and the 3 recombinations 0.28 eV (22%) too high. In rev-vdW-DF2, 29 differences between them of over 0.2 eV (0.87 on average) were 58% off, and 86% had the right sign. So rev-vdW-DF2 missed our pass mark (0.2 eV and 25%, with differences under 50% off and 85% right in sign). RPBE met it. Trends between faces are barely tested. No measured case had a halogen, a precursor or a large ligand, or was on Mo or a silicide.", "A random 162 steps were searched again on PET-MAD alone, about three times as hard and from another seed. In rev-vdW-DF2 its top was over 0.1 eV lower (about 14% of a typical barrier) in 24, and that much higher in 11. Only 10 of the lower ones were converged saddles that lead to the products, and those were at most 0.5 eV lower.", "As a test of the program alone, VASP made r²SCAN+rVV10 single points on the same structures for 1099 steps of smaller fragments without spin. Its barriers differed from our DFT code's by a mean 0.004 eV (0.6% of their mean size), and by at most 0.03."], "outcome": "The top is a saddle that was converged on DFT's forces, with a negative curvature along its mode. DFT relaxations from its two sides gave the structures before and after it. Those could stop at 0.05 eV/Å, so either may be a shelf and no true minimum.", "top_above_the_reactants_eV": {"rev-vdW-DF2": 0.73, "r²SCAN+rVV10": 0.74, "optB88-vdW": 0.83, "RPBE": 0.88, "range": "0.15 eV, 19% of their mean size (0.10 eV without RPBE)"}, "reaction_energy_eV": {"rev-vdW-DF2": -0.19, "r²SCAN+rVV10": -0.17, "optB88-vdW": -0.17, "RPBE": -0.48, "range": "0.31 eV, 123% of their mean size (0.02 eV without RPBE)", "signs": "agree"}, "rates": {"about": "By transition-state theory, at kT/h over the highest in free energy of the top and the two sides, with no tunnelling, diffusion or count of equivalent paths. Where two fragments meet, a constant is per site, and is to be multiplied by both coverages. The adsorbate's atoms vibrate harmonically on a rigid slab, with imaginary modes and those under 50 cm⁻¹ raised to that, which understates the entropy of what is loosely bound.", "°C": [200, 300, 400], "forward": {"rev-vdW-DF2_zero_point_change_to_the_top_eV": -0.09, "rev-vdW-DF2_prefactor_over_the_top_at_300_°C_per_s": "8.1e+11", "log10_rate_constant_per_s": {"rev-vdW-DF2": [5.0, 6.3, 7.1], "r²SCAN+rVV10": [4.9, 6.2, 7.1], "optB88-vdW": [4.0, 5.4, 6.4], "RPBE": [3.4, 5.0, 6.0], "range": [1.6, 1.3, 1.1], "range_without_RPBE": [1.0, 0.9, 0.7]}}, "backward": {"rev-vdW-DF2_zero_point_change_to_the_top_eV": 0.0, "rev-vdW-DF2_prefactor_over_the_top_at_300_°C_per_s": "2.9e+10", "log10_rate_constant_per_s": {"rev-vdW-DF2": [0.7, 2.4, 3.5], "r²SCAN+rVV10": [0.8, 2.5, 3.6], "optB88-vdW": [-0.1, 1.7, 3.0], "RPBE": [-4.0, -1.5, 0.3], "range": [4.8, 4.0, 3.3], "range_without_RPBE": [0.9, 0.8, 0.6]}}}, "in_rev-vdW-DF2": {"apart": {"CH3C(O)CC(CH3)O*": "O to 1 Ir (×2); C to 2 Ir", "CH3CO*": "C to 1 Ir; O to 1 Ir", "CH3C(C)O*": "C to 3 Ir"}, "along_the_path": {"before": {"eV_against_the_top_on_the_structures_mesh": -0.36, "parting_C5–C7_Å": 1.5, "bonded": "C to 1 Ir (×2); O to 1 Ir (×2); C to 3 Ir"}, "top": {"eV_against_the_top_on_the_structures_mesh": 0.0, "parting_C5–C7_Å": 1.9, "bonded": "C to 1 Ir (×2); O to 1 Ir (×2); C to 3 Ir"}, "after": {"eV_against_the_top_on_the_structures_mesh": -0.53, "parting_C5–C7_Å": 2.81, "bonded": "C to 1 Ir; O to 1 Ir (×2); C to 3 Ir"}}, "at_the_top": {"bonds_to_the_slab_Å": {"C5–Ir(s)": [2.04], "O6–Ir(s)": [2.11], "C7–Ir(s)": [1.98, 2.18, 2.19], "C8–Ir(s)": [2.22], "O13–Ir(s)": [2.08]}, "own_bonds_Å": {"C1–C5": 1.5, "C5–O6": 1.29, "C5–C7": 1.9, "C7–C8": 1.49, "C8–C9": 1.5, "C8–O13": 1.34}, "bader_charge_e": -0.84, "bader_charges_e": {"C1": 0.04, "C5": 0.65, "O6": -1.01, "C7": -0.38, "C8": 0.59, "C9": 0.04, "O13": -0.96}, "work_function_eV": {"clean": 5.75, "with_it": 4.96}, "d_band_centre_of_the_bonded_atoms_when_clean_eV": -2.13, "largest_move_of_a_slab_atom_Å": 0.22, "wavenumbers_cm-1": "371i 125 139 150 178 191 202 238 278 301 314 323 374 452 521 563 583 629 827 930 943 969 994 1067 1127 1217 1292 1332 1346 1401 1409 1422 1432 2939 2941 2999 3011 3053 3071", "structure_Å": "C1 0.00 0.00 3.33; H2 0.29 -1.05 3.47; H3 -1.09 0.05 3.24; H4 0.35 0.58 4.20; C5 0.68 0.48 2.08; O6 1.97 0.45 2.08; C7 0.07 2.14 1.40; C8 -0.77 3.15 2.11; C9 -1.68 2.86 3.27; H10 -2.44 3.64 3.33; H11 -1.09 2.87 4.21; H12 -2.17 1.88 3.17; O13 -0.34 4.42 2.06; Ir(s) -0.13 0.32 0.21; Ir(s) 2.63 0.36 0.08; Ir(s) -1.55 2.75 0.07; Ir(s) 1.32 2.76 -0.01; Ir(s) -0.13 5.09 0.10"}}, "run_times": ["a search for a fragment's poses with the learned potential PET-MAD (109 atoms): 637 s on 16 vCPUs (AMD EPYC).", "a search for a step's saddles with the learned potential PET-MAD (109 atoms): 1,383 s on 16 vCPUs (AMD EPYC).", "rev-vdW-DF2 search for a saddle and its ends in our DFT code, with the learned potential PET-MAD choosing the steps, 2 runs (109 atoms): 590 to 1,214 s each on 16 vCPUs (AMD EPYC).", "rev-vdW-DF2 relaxation of a slab in our DFT code (96 atoms): 58 s on 16 vCPUs (AMD EPYC).", "rev-vdW-DF2 single point on a slab in our DFT code, with a search for lower electronic states, 3 runs (96 to 109 atoms): 37 to 486 s each on 16 vCPUs (AMD EPYC).", "r²SCAN+rVV10 single point on a slab in our DFT code, with a search for lower electronic states, 2 runs (96 to 109 atoms): 276 to 283 s each on 16 vCPUs (AMD EPYC).", "optB88-vdW single point on a slab in our DFT code, with a search for lower electronic states, 2 runs (96 to 109 atoms): 70 to 135 s each on 16 vCPUs (AMD EPYC, Intel Xeon).", "RPBE single point on a slab in our DFT code, with a search for lower electronic states, 2 runs (96 to 109 atoms): 52 to 87 s each on 16 vCPUs (AMD EPYC).", "searches for saddles and their ends with a learned potential, and not DFT (109 atoms): 25 s on one shared H100.", "rev-vdW-DF2 force constants of an adsorbate by finite differences in our DFT code, 3 runs (109 atoms): 582 to 929 s each on 16 vCPUs (AMD EPYC)."]}